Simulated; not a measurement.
{"formula": "Na3Tl2I5", "space_group": "R-3m", "property": "spin–orbit splittings at the band edges", "method": {"name": "r²SCAN with spin–orbit coupling", "program": "dft", "known_error": "In our tests on 11 semiconductors with no atom heavier than tellurium, r²SCAN's split-off energies were typically 5% under the measured ones (in Carrier and Wei, arXiv:cond-mat/0403409), while its gaps are usually too narrow, and its spin splittings have had only one test against measurement (Sakano et al., arXiv:1205.3005)."}, "notes": ["The bands, and so the gap, were made self-consistent with spin–orbit coupling, with no atom moved.", "The crystal has an inversion, which with time reversal keeps every level twofold, so no band's spins are split.", "Coordinates of k are in the reciprocal axes of the conventional cell.", "The remaining notes are on the crystal's structure and ground state.", "Without spin–orbit coupling, the gap in r²SCAN+rVV10 of a halide of Tl or Pb is typically about 10% too narrow.", "With spin–orbit coupling a gap in r²SCAN+rVV10 is usually too narrow, so it needn't be nearer the real one than the gap without."], "values": {"r²SCAN_gap_without_the_coupling_eV": 3.13, "r²SCAN_gap_with_the_coupling_eV": 2.81, "valence_top_at": "Γ", "conduction_bottom_at": "zone-boundary point k = (0.5, 0, 0.5)", "valence_spin_splitting_meV": 0, "valence_spin_splitting_coefficient_α_eV_Å": 0, "conduction_spin_splitting_meV": 0, "conduction_spin_splitting_coefficient_α_eV_Å": 0}, "structure": {"cell": {"a": 4.622, "c": 58.963}, "sites": [["Na", "3a", 0, 0, 0], ["Na", "6c", 0, 0, 0.1974], ["Tl", "6c", 0, 0, 0.4013], ["I", "3b", 0, 0, 0.5], ["I", "6c", 0, 0, 0.1057], ["I", "6c", 0, 0, 0.303]], "relaxed_in": "r²SCAN+rVV10", "starting_structure": "a calculated one, made by putting other elements into a structure from the Materials Project or the Crystallography Open Database and relaxing it with the learned potential PET-OMat"}, "ground_state": {"method": "r²SCAN+rVV10", "program": "dft", "energy_above_hull_meV_per_atom": 15, "magnetic_order": "none"}, "notes_on_the_results": {"notes": ["Without the coupling, neither edge is a threefold level that lies clear of the other bands, so no split-off energy is given."]}, "run_times": {"this_property": ["r²SCAN single point, 2 runs (10 atoms): 6 s (25 k-points) and 10 s (128 k-points) on 4 vCPUs (Intel Xeon).", "r²SCAN single point with band energies, 2 runs (10 atoms, 25 k-points): 13 s (bands at 35 k-points) and 15 s (bands at 32 k-points) on 4 vCPUs (Intel Xeon).", "r²SCAN+SOC single point with band energies (10 atoms, 25 k-points, with a search for the band edges over many further k-points): 16 s on 16 vCPUs (Intel Xeon).", "Together these used 7.2 vCPU-minutes."]}}